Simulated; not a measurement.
{"formula": "Sc6RhTe2", "space_group": "P-62m", "property": "a calculation that gave no result", "of": {"calculation": "magnetocrystalline anisotropy", "settings": {"functional": "r2SCAN", "self-consistent": false}}, "method": {"name": "magnetocrystalline anisotropy, for the crystal as relaxed in r²SCAN", "program": "dft"}, "caution": "The crystal's structure or ground state is in some doubt; see the notes after the results.", "structure": {"cell": {"a": 7.771, "c": 3.795}, "sites": [["Sc", "3f", 0.3913, 0, 0], ["Sc", "3g", 0.7592, 0, 0.5], ["Rh", "1a", 0, 0, 0], ["Te", "2d", "1/3", "2/3", 0.5]], "relaxed_in": "r²SCAN", "starting_structure": "a measured one from the Crystallography Open Database"}, "ground_state": {"method": "r²SCAN", "program": "dft", "energy_above_hull_meV_per_atom": 0, "magnetic_order": "ferromagnetic", "kind_of_order_is_decided_in_this_method": false}, "notes_on_the_results": {"notes": ["The anisotropy is not settled, since the spins' response to spin–orbit coupling could not be solved.", "The remaining notes are on the crystal's structure and ground state.", "The magnetic order is undecided, since the lowest states are too close to rank with confidence. DFT often gives a metal weak moments that the real one lacks, so this one's may not be real."]}, "run_times": {"this_calculation": ["r²SCAN single point with force-theorem magnetic anisotropy, stopped by an error (9 atoms, 250 k-points, spin-polarised): 56 s on 16 vCPUs (Intel Xeon)."]}}